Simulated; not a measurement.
{"formula": "NpC", "space_group": "R-3m", "property": "optical response and colour of a metal", "method": {"name": "r²SCAN", "program": "dft", "known_error": "In our tests on 21 metals, its reflectance near 633 nm missed the measured one by 4 percentage points in the median, but by 19 to 28 in copper, TiN and AuAl₂, and in an earlier test by 38 in VN."}, "notes": ["The spectrum is that of independent particles, without local fields or spin–orbit coupling. The free electrons' damping isn't calculated, but taken as 0.1 eV. The transitions between bands are smeared by 0.1 eV, and their lifetimes, which would smooth peaks and dips, are left out.", "A reflectance is a flat surface's at normal incidence, and the colour is that of its mirror reflection in daylight. They and ε are means over polarisations. The film is free-standing and has that mean ε, and the sunlight is AM1.5G. The sphere is far smaller than the wavelength, and a value for a range is a mean over photon energy. The dip is the lowest clear local minimum from 390 to 750 nm, and its place is only rough.", "These are the figures of the magnetic order that is given, and can change much with that order. The plasma energy and colour can be far off if the moments are false. Correlation, which makes the electrons of a narrow f band heavier, is left out, so the real plasma energies are probably lower. r²SCAN misplaces the f levels of Np, so the transitions from or to them are unreliable.", "The lowest plasmon is taken as the first energy at which ε₁ rises through zero with an ε₂ under 2, or under 5 if that zero is sharp. The strongest peak of energy loss can lie far higher. Over 8 eV ε₁ often grazes zero, so the plasmon can be many eV wide, and another zero could have counted. Its energy hasn't been tested against measurement.", "The remaining notes are on the crystal's structure and ground state.", "A partly filled 5f shell has several states in r²SCAN, and a calculation can end in one that is up to 0.1 eV per atom above the lowest, with another gap and another ranking of the magnetic orders. In our tests, r²SCAN's volumes for metals with moments on uranium, plutonium or americium ran from 6% too small to 15% too large. An order of the 5f electrons can distort a crystal far more here than it really does: in our tests it strained a cubic one by 3.5%.", "The ground state's moments on neptunium are the spins alone, without the orbital moments that spin–orbit coupling brings. The real moments on neptunium, and their order, may be quite different, and in many such metals they vanish.", "DFT can miss strong correlation in the 5f bands of neptunium, so the real states at the Fermi level may be quite different.", "r²SCAN can give a metal moments that are too large, or that the real one lacks, and can choose the wrong order."], "caution": "The crystal's structure or ground state is in some doubt; see the notes after the results.", "structure": {"cell": {"a": 3.494, "c": 9.084}, "sites": [["Np", "3a", 0, 0, 0], ["C", "3b", 0, 0, 0.5]], "relaxed_in": "r²SCAN", "starting_structure": "a calculated one from the Materials Project"}, "values": {"unscreened_plasma_energy_of_free_electrons_eV": 3.5, "polarisation_of_plasmon_and_onset": "none, as they are those of the mean ε", "lowest_plasmon_eV": 16.57, "interband_onset_eV": null, "reflectance_percent": {"450 nm": 34, "550 nm": 46, "633 nm": 46, "650 nm": 45}, "permittivity_at_633_nm": {"ε1": 5.4, "ε2": 17}, "dip_in_reflectance": {"wavelength_nm": 410, "reflectance_percent": 32}, "interband_ε2": {"0.5 eV": 31, "0.75 eV": 23, "1 eV": 20, "1.25 eV": 17, "1.5 eV": 14, "2 eV": 17, "3 eV": 7.8, "5 eV": 9.0}, "colour_CIELAB": {"L*": 73, "a*": -1, "b*": 12, "C*": 12}, "sunlight_absorbed_by_an_opaque_piece_percent": 53, "daylight_through_a_10_nm_film_percent": 32, "width_of_hyperbolic_range_eV": 0.0, "absorption_of_a_small_sphere_in_water_um2_per_um3": {"400 to 700 nm": 17, "700 to 1350 nm": 7.5}, "mean_interband_ε2_from_800_to_2500_nm": 20}, "ground_state": {"method": "r²SCAN", "program": "dft", "energy_above_hull_meV_per_atom": 116, "magnetic_order": "ferromagnetic", "kind_of_order_is_decided_in_this_method": false}, "notes_on_the_results": {"notes": ["The free electrons' plasma energy is 3.50 eV (3.4 across c and 3.6 along c). The mean ε₁ first rises through zero at 1.08 eV, but with an ε₂ of 20 that is too damped to count as a plasmon. The lowest zero that is sharp, or has little loss, is the plasmon at 16.57 eV.", "Up to 8 eV, the mean ε₂ of the transitions between bands has a local peak of 12 at 4.3 eV. It is already over 1 at 0.3 eV, the lowest energy that is looked at, so no onset is given. A clear window, in which it stays under 1 just above the plasmon, is looked for only where the plasmon lies under 5 eV.", "At 633 nm, depending on the polarisation, it reflects 49% across c and 41% along c, a contrast of 7 points by the unrounded values.", "The absorption of a small sphere of it in water has no strong, clear peak between 0.5 and 5 eV, but rises to 55 μm² per μm³ by 5 eV. The sphere's plasmon needs ε₁ near −3.5 and a small ε₂.", "From 0.81 eV to 1.51 eV, ε₁ is negative for one polarisation and positive for another, and that is the widest of several such stretches. But to count as hyperbolic it has to be larger in size than ε₂ in both, and no such range is 0.05 eV wide. Within that stretch it comes nearest at 1.28 eV, where ε is 4.0 + 18i across c and −3.2 + 14i along c.", "The remaining notes are on the crystal's structure and ground state.", "The crystal's relaxation began in space group Fm-3m with 2 atoms in the primitive cell, and didn't keep that symmetry.", "The magnetic order is undecided, since an order that lay near or below parallel spins in rougher runs has no final run on this structure.", "Spin–orbit coupling takes the ground state's density of states at the Fermi level from 0.67 to 0.88 per eV per atom. So large a change may come from a sharp peak, and is then unreliable."]}, "run_times": {"this_property": ["r²SCAN single point with independent-particle optics (2 atoms, 19×19×19 k-mesh, 23 empty bands, spin-polarised): 79 min on 4 vCPUs (AMD EPYC)."]}}